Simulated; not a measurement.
{"formula": "Cs2RbKI4", "space_group": "P2/m", "property": "spin–orbit splittings at the band edges", "method": {"name": "r²SCAN with spin–orbit coupling", "program": "dft", "known_error": "In our tests on 11 semiconductors with no atom heavier than tellurium, r²SCAN's split-off energies were typically 5% under the measured ones (in Carrier and Wei, arXiv:cond-mat/0403409), while its gaps are usually too narrow, and its spin splittings have had only one test against measurement (Sakano et al., arXiv:1205.3005)."}, "notes": ["The bands, and so the gap, were made self-consistent with spin–orbit coupling, with no atom moved.", "The crystal has an inversion, which with time reversal keeps every level twofold, so no band's spins are split.", "The remaining notes are on the crystal's structure and ground state.", "The gap of a halide in r²SCAN+rVV10 is typically 25 to 35% too narrow, by our tests.", "With spin–orbit coupling a gap in r²SCAN+rVV10 is usually too narrow, so it needn't be nearer the real one than the gap without."], "caution": "Some of these results are doubtful; see the notes after them.", "structure": {"cell": {"a": 9.045, "b": 5.219, "c": 9.14, "beta": 109.23}, "sites": [["Cs", "1a", 0, 0, 0], ["Cs", "1e", 0.5, 0.5, 0], ["Rb", "1f", 0, 0.5, 0.5], ["K", "1g", 0.5, 0, 0.5], ["I", "2m", 0.2492, 0, 0.7309], ["I", "2n", 0.2627, 0.5, 0.2724]], "relaxed_in": "r²SCAN+rVV10", "starting_structure": "a calculated one from the Alexandria database"}, "values": {"r²SCAN_gap_without_the_coupling_eV": 4.53, "r²SCAN_gap_with_the_coupling_eV": 4.22, "valence_top_at": "Γ", "conduction_bottom_at": "Γ", "valence_spin_splitting_meV": 0, "valence_spin_splitting_coefficient_α_eV_Å": 0, "conduction_spin_splitting_meV": 0, "conduction_spin_splitting_coefficient_α_eV_Å": 0}, "ground_state": {"method": "r²SCAN+rVV10", "program": "dft", "energy_above_hull_meV_per_atom": 26, "magnetic_order": "none"}, "notes_on_the_results": {"notes": ["Without the coupling, the valence edge at Γ has three levels within 10 meV. With it, the second pair of levels there lies 8.5 meV lower than the first, and the third 222 meV lower. The closest fit to one threefold level has a split-off energy of 217 meV. That doesn't count as a value, since without the coupling another level lies only 188 meV beyond them, and may be among those pairs.", "Without the coupling, the conduction edge isn't a threefold level that lies clear of the other bands, so it gets no split-off energy."]}, "run_times": {"this_property": ["r²SCAN single point, 2 runs (8 atoms): 9 s (32 k-points) and 20 s (96 k-points) on 4 vCPUs (Intel Xeon).", "r²SCAN single point with band energies (8 atoms, 32 k-points, bands at 76 k-points): 6 s on 16 vCPUs (AMD EPYC).", "r²SCAN single point with band energies (8 atoms, 32 k-points, bands at 5 k-points): 7 s on 4 vCPUs (Intel Xeon).", "r²SCAN+SOC single point with band energies (8 atoms, 32 k-points, with a search for the band edges over many further k-points): 11 s on 16 vCPUs (AMD EPYC).", "Together these used 6.9 vCPU-minutes."]}}